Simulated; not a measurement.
{"material": "Pd₂B on BeTe(001)", "family": "metallic compounds on III–V and II–VI semiconductors", "design": {"semiconductor": "BeTe", "face": "(001)", "contact": "Pd2B"}, "name": "Pd₂B on BeTe(001)", "semiconductor": "BeTe", "semiconductor_face": "(001)", "contact": "Pd2B", "contact_structure": "relaxed from COD 1511294", "contact_space_group": "Pnnm", "spin": "none, so any magnetic order is left out", "terminating_element": null, "segregated_element": null, "method": "Periodic cells of alternating semiconductor and contact, each with two interfaces and its own orientation of the contact, which takes the strain. The learned potential PET-MAD chose each cell's endings and arrangement. Our DFT code then relaxed all but the semiconductor's middle in r²SCAN (PAW, 480 eV). A barrier joins r²SCAN's Fermi level to the bulk's HSE06 band edges through the electrostatic potential in that middle, with spin–orbit coupling in the valence edge. It and the interface energy are means of the cell's two interfaces. The interface energy is against the bulk semiconductor and the strained contact, whose strain energy is the learned potential's, at the chemical potentials given, which are in the middle of any range that is left free, and against the pure element for any added atoms. That with no reservoir has each cell at the potentials that favour it least, of those that the two crystals allow. A relaxation has settled once its forces are under 0.12 eV/Å and the next step promises under 0.03 eV, or once they are under 0.35 eV/Å and two steps have gained under 0.03 eV.", "check_against_measurements": {"summary": "This method failed its comparison with measurements on such contacts. Against 47 published barriers of cleanly laid contacts on III–V crystals, nearly all pure metals and two on an antimony-covered face, it was 0.30 eV off (root mean square), and 0.19 eV too low on average. The difference between two contacts on one crystal was 0.22 eV off, which is worse than the 0.17 eV of predicting none, though the difference between two semiconductors under one metal did beat that. These compounds, the ordered alloys and interface energies are unchecked. So these values are this method's, and aren't known to be a real contact's.", "properties": {}}, "notes": ["every interface is clean and at 0 K; the search lets the outer 3 to 4 Å of each crystal mix, which for a reactive metal can take up most or all of the contact, as that may be only 11 Å thick", "the search is short and can miss the lowest arrangement, and the barriers have no image lowering or band bending", "the k-mesh is shifted to leave out the zone's centre, so states at a band's very edge aren't sampled; a negative barrier means that the Fermi level lies in the band, and its size is rough", "VASP supplied the band edges' small steps from the k-mesh to the true extrema, and the spin–orbit shift", "the comparison with measurements above has no II–VI crystal; in a separate one, electron barriers on ZnS, ZnTe and CdTe were nearly 0.4 eV too low"], "caution": "Some of these results are doubtful; see the notes after them.", "electron_barrier_eV": 1.68, "hole_barrier_eV": 0.73, "hse06_band_gap_eV": 2.41, "interface_energy_J_per_m2": 0.76, "interface_energy_with_no_reservoir_J_per_m2": 1.18, "values_are": "means over the cells", "cells_without_a_result": 0, "barrier_standard_error_eV": 0.07, "barrier_standard_error_is": "from the 0.14 eV by which such a contact's cells usually scatter", "chemical_potentials_against_the_elements_eV": {"Be": -0.47, "Te": -0.47, "Pd": -0.21, "B": -0.43}, "cells": [{"contact_face": "(111)", "contact_strains_percent": [0.5, -2.4], "area_angstrom2": 96.1, "formula": "B29Be48Pd73Te54", "electron_barrier_eV": 1.69, "hole_barrier_eV": 0.71, "interface_energy_J_per_m2": 0.8, "k_mesh": [6, 2, 1], "largest_force_eV_per_angstrom": 0.075, "relaxation_settled": true, "thickest_mixed_layer_angstrom": 0.3, "contact_atoms": 102, "contact_atoms_over_3.6_angstrom_from_the_semiconductors": 73, "structure_from_the_learned_potential": {"lattice_angstrom": [[4.002, 4.002, 0.0], [-12.007, 12.007, 0.0], [-0.369, -0.603, 38.696]], "species": ["Pd", "Pd", "Pd", "Pd", "Pd", "Pd", "B", "B", "B", "Pd", "Pd", "Pd", "Pd", "Pd", "Pd", "B", "B", "B", "Pd", "Pd", "Pd", "Pd", "Pd", "Pd", "B", "Pd", "Pd", "Pd", "Pd", "Pd", "Pd", "Te", "Te", "Te", "Te", "Te", "Te", "Be", "Be", "Be", "Be", "Be", "Be", "Te", "Te", "Te", "Te", "Te", "Te", "Be", "Be", "Be", "Be", "Be", "Be", "Te", "Te", "Te", "Te", "Te", "Te", "Be", "Be", "Be", "Be", "Be", "Be", "Te", "Te", "Te", "Te", "Te", "Te", "Be", "Be", "Be", "Be", "Be", "Be", "Te", "Te", "Te", "Te", "Te", "Te", "Be", "Be", "Be", "Be", "Be", "Be", "Te", "Te", "Te", "Te", "Te", "Te", "Be", "Be", "Be", "Be", "Be", "Be", "Te", "Te", "Te", "Te", "Te", "Te", "Be", "Be", "Be", "Be", "Be", "Be", "Te", "Te", "Te", "Te", "Te", "Te", "Be", "Be", "Be", "Be", "Be", "Be", "Te", "Te", "Te", "Te", "Te", "Pd", "Te", "Pd", "Pd", "Pd", "Pd", "Pd", "B", "Pd", "Pd", "Pd", "Pd", "Pd", "Pd", "Pd", "B", "B", "B", "Pd", "Pd", "Pd", "Pd", "Pd", "Pd", "B", "B", "B", "Pd", "Pd", "Pd", "Pd", "Pd", "Pd", "B", "B", "B", "Pd", "Pd", "Pd", "Pd", "Pd", "Pd", "B", "B", "B", "Pd", "Pd", "Pd", "Pd", "Pd", "Pd", "B", "B", "B", "Pd", "Pd", "Pd", "Pd", "Pd", "Pd", "B", "B", "B", "Pd", "Pd", "Pd", "Pd", "Pd", "Pd", "B", "B", "B"], "cartesian_positions_angstrom": [[-4.386, 4.557, -16.083], [-7.031, 9.928, -15.998], [-3.024, 1.892, -16.035], [-8.36, 12.629, -16.021], [2.316, 3.292, -15.944], [-5.794, 7.315, -15.911], [-6.342, 5.296, -15.746], [-9.006, 10.584, -15.746], [0.358, 3.898, -15.565], [-2.998, 7.278, -15.661], [-1.647, 4.576, -15.603], [-9.522, 8.567, -15.508], [-0.274, 1.894, -15.45], [-4.344, 9.923, -15.469], [-10.972, 11.287, -15.575], [-3.167, 3.51, -14.649], [-8.493, 14.217, -14.533], [-6.001, 8.876, -14.454], [-8.846, 10.896, -13.749], [0.381, 3.951, -13.488], [-6.202, 5.273, -13.705], [-0.852, 6.602, -13.77], [-10.146, 13.442, -13.718], [-7.561, 7.994, -13.388], [-2.766, 7.224, -13.604], [-2.045, 2.44, -13.369], [-3.455, 5.244, -13.489], [-7.134, 13.177, -13.446], [-6.062, 10.582, -13.324], [-0.513, -0.141, -13.199], [-4.645, 7.897, -13.08], [-7.999, 9.876, -11.396], [0.003, 5.767, -11.366], [-8.035, 14.131, -11.213], [0.047, 1.952, -11.51], [-4.026, 6.098, -11.11], [-3.997, 10.036, -11.46], [-9.996, 10.034, -9.918], [-1.957, 6.02, -9.874], [-6.009, 10.014, -9.977], [2.031, 6.006, -10.009], [1.958, 1.971, -9.91], [-6.065, 5.992, -9.861], [-6.005, 12.007, -8.527], [-9.993, 12.009, -8.482], [-1.993, 8.008, -8.457], [-1.989, 3.976, -8.518], [-6.018, 8.026, -8.497], [1.996, 4.01, -8.524], [-7.99, 12.015, -7.073], [-12.016, 12.001, -7.083], [-4.013, 12.02, -7.083], [-4.015, 8.0, -7.066], [-3.981, 4.003, -7.066], [0.005, 4.0, -7.088], [-8.007, 10.011, -5.662], [-8.002, 14.01, -5.66], [-3.998, 6.001, -5.655], [-4.004, 10.012, -5.666], [0.002, 1.999, -5.669], [0.0, 5.997, -5.663], [-2.001, 10.006, -4.245], [-6.004, 10.006, -4.245], [2.001, 6.004, -4.245], [-2.001, 6.004, -4.245], [-6.004, 14.008, -4.245], [2.001, 2.001, -4.245], [-6.004, 8.005, -2.83], [-6.004, 12.007, -2.83], [-2.001, 4.002, -2.83], [-2.001, 8.005, -2.83], [-10.006, 12.007, -2.83], [2.001, 4.002, -2.83], [0.0, 8.005, -1.415], [-4.002, 8.005, -1.415], [4.002, 4.002, -1.415], [0.0, 4.002, -1.415], [-4.002, 12.007, -1.415], [-8.005, 12.007, -1.415], [-4.002, 6.004, 0.0], [-4.002, 10.006, 0.0], [0.0, 2.001, 0.0], [0.0, 6.004, 0.0], [-8.005, 10.006, 0.0], [-8.005, 14.008, 0.0], [2.001, 6.004, 1.415], [-2.001, 6.004, 1.415], [-6.004, 14.008, 1.415], [2.001, 2.001, 1.415], [-2.001, 10.006, 1.415], [-6.004, 10.006, 1.415], [-2.001, 4.002, 2.83], [-2.001, 8.005, 2.83], [-10.006, 12.007, 2.83], [2.001, 4.002, 2.83], [-6.004, 8.005, 2.83], [-6.004, 12.007, 2.83], [4.002, 4.002, 4.245], [0.0, 4.002, 4.245], [-4.002, 12.007, 4.245], [-8.005, 12.007, 4.245], [0.0, 8.005, 4.245], [-4.002, 8.005, 4.245], [0.004, 2.0, 5.674], [0.017, 5.998, 5.655], [-8.012, 10.009, 5.665], [-8.014, 14.008, 5.679], [-4.0, 6.0, 5.644], [-4.012, 10.006, 5.658], [-6.0, 6.032, 7.044], [-1.993, 5.974, 7.041], [-6.018, 10.002, 7.084], [-10.01, 10.028, 7.094], [1.994, 2.016, 7.117], [2.006, 5.979, 7.094], [-2.021, 8.006, 8.398], [-6.012, 7.974, 8.512], [-5.995, 12.005, 8.483], [-10.047, 12.027, 8.545], [-1.971, 4.002, 8.471], [1.993, 4.01, 8.576], [-4.063, 8.001, 9.971], [-4.019, 11.926, 9.938], [-8.0, 12.041, 9.895], [-0.019, 0.06, 10.054], [0.049, 8.022, 9.85], [-0.048, 3.979, 9.985], [-7.835, 9.985, 11.151], [-8.051, 13.997, 11.357], [-3.98, 5.956, 11.38], [-4.046, 9.947, 11.561], [-0.043, 2.055, 11.573], [-1.999, 7.902, 11.161], [0.101, 6.046, 11.286], [0.75, 4.392, 13.427], [-7.117, 8.635, 13.464], [-8.582, 11.087, 13.457], [-4.777, 3.051, 13.587], [2.085, 1.807, 13.302], [-9.138, 9.098, 13.66], [-5.92, 5.835, 13.291], [-11.084, 9.691, 13.808], [-1.715, 2.87, 13.71], [-4.283, 8.254, 13.837], [-5.623, 11.052, 13.765], [-3.11, 5.464, 13.888], [-0.394, 0.241, 13.818], [-3.327, 2.046, 14.623], [-5.926, 7.402, 14.653], [-8.775, 12.788, 14.699], [-0.9, 4.966, 15.668], [-8.926, 9.007, 15.741], [-10.237, 11.688, 15.707], [0.424, 2.37, 15.556], [-7.532, 6.35, 15.633], [-2.278, 7.712, 15.718], [-2.847, 5.701, 15.884], [-5.548, 10.969, 15.841], [-0.22, 0.387, 15.804], [-6.124, 8.98, 16.148], [-2.181, 1.02, 16.128], [-3.461, 3.632, 16.105], [-8.852, 14.36, 16.139], [-7.505, 11.703, 16.101], [-4.836, 6.344, 16.143], [0.307, 3.873, 17.001], [-9.03, 10.648, 17.088], [-6.392, 5.286, 17.066], [-2.646, 5.549, 17.996], [0.036, 0.27, 17.963], [-5.304, 10.918, 17.978], [-1.263, 2.89, 18.002], [-10.616, 9.602, 18.025], [-3.944, 8.253, 18.047], [-3.26, 3.516, 18.196], [-8.578, 14.274, 18.252], [-5.92, 8.904, 18.263], [-5.222, 4.202, 18.472], [1.443, 2.886, 18.481], [-7.892, 9.569, 18.492], [0.133, 5.502, 18.448], [-9.202, 12.249, 18.492], [-6.541, 6.885, 18.505], [-0.107, 1.836, 19.419], [-9.455, 8.505, 19.405], [-2.778, 7.169, 19.413], [-3.023, 3.401, 20.303], [-12.371, 10.154, 20.364], [-5.693, 8.809, 20.37], [-1.664, 0.768, 20.333], [-7.001, 11.466, 20.359], [-4.356, 6.122, 20.335], [-3.659, 1.364, 20.555], [-8.977, 12.131, 20.593], [-6.308, 6.804, 20.637], [-1.625, 6.041, 20.759], [1.052, 0.778, 20.833], [-8.293, 7.439, 20.806], [-0.26, 3.368, 20.891], [-9.592, 10.108, 20.825], [-6.928, 4.785, 20.844], [-0.537, -0.216, 21.802], [-5.84, 10.42, 21.807], [-3.197, 5.013, 21.694]]}, "structure_relaxed_in_r2scan": {"lattice_angstrom": [[4.002, 4.002, 0.0], [-12.007, 12.007, 0.0], [-0.383, -0.59, 38.713]], "species": ["Pd", "Pd", "Pd", "Pd", "Pd", "Pd", "B", "B", "B", "Pd", "Pd", "Pd", "Pd", "Pd", "Pd", "B", "B", "B", "Pd", "Pd", "Pd", "Pd", "Pd", "Pd", "B", "Pd", "Pd", "Pd", "Pd", "Pd", "Pd", "Te", "Te", "Te", "Te", "Te", "Te", "Be", "Be", "Be", "Be", "Be", "Be", "Te", "Te", "Te", "Te", "Te", "Te", "Be", "Be", "Be", "Be", "Be", "Be", "Te", "Te", "Te", "Te", "Te", "Te", "Be", "Be", "Be", "Be", "Be", "Be", "Te", "Te", "Te", "Te", "Te", "Te", "Be", "Be", "Be", "Be", "Be", "Be", "Te", "Te", "Te", "Te", "Te", "Te", "Be", "Be", "Be", "Be", "Be", "Be", "Te", "Te", "Te", "Te", "Te", "Te", "Be", "Be", "Be", "Be", "Be", "Be", "Te", "Te", "Te", "Te", "Te", "Te", "Be", "Be", "Be", "Be", "Be", "Be", "Te", "Te", "Te", "Te", "Te", "Te", "Be", "Be", "Be", "Be", "Be", "Be", "Te", "Te", "Te", "Te", "Te", "Pd", "Te", "Pd", "Pd", "Pd", "Pd", "Pd", "B", "Pd", "Pd", "Pd", "Pd", "Pd", "Pd", "Pd", "B", "B", "B", "Pd", "Pd", "Pd", "Pd", "Pd", "Pd", "B", "B", "B", "Pd", "Pd", "Pd", "Pd", "Pd", "Pd", "B", "B", "B", "Pd", "Pd", "Pd", "Pd", "Pd", "Pd", "B", "B", "B", "Pd", "Pd", "Pd", "Pd", "Pd", "Pd", "B", "B", "B", "Pd", "Pd", "Pd", "Pd", "Pd", "Pd", "B", "B", "B", "Pd", "Pd", "Pd", "Pd", "Pd", "Pd", "B", "B", "B"], "cartesian_positions_angstrom": [[-4.387, 4.576, -16.078], [-7.039, 9.941, -15.978], [-3.024, 1.907, -16.044], [-8.387, 12.626, -16.02], [2.308, 3.307, -15.927], [-5.82, 7.337, -15.908], [-6.338, 5.318, -15.753], [-9.029, 10.582, -15.779], [0.351, 3.913, -15.573], [-2.96, 7.288, -15.674], [-1.637, 4.558, -15.614], [-9.541, 8.565, -15.497], [-0.259, 1.902, -15.42], [-4.342, 9.925, -15.466], [-10.978, 11.292, -15.556], [-3.154, 3.507, -14.656], [-8.512, 14.219, -14.543], [-5.965, 8.88, -14.438], [-8.816, 10.808, -13.778], [0.407, 3.98, -13.495], [-6.226, 5.268, -13.683], [-0.822, 6.603, -13.763], [-10.13, 13.4, -13.7], [-7.568, 8.079, -13.38], [-2.76, 7.238, -13.624], [-2.035, 2.466, -13.338], [-3.43, 5.239, -13.49], [-7.187, 13.168, -13.423], [-6.054, 10.586, -13.306], [-0.523, -0.166, -13.167], [-4.644, 7.857, -13.065], [-8.0, 9.93, -11.344], [-0.021, 5.749, -11.342], [-8.027, 14.125, -11.172], [0.052, 1.97, -11.507], [-4.05, 6.014, -11.093], [-3.99, 10.083, -11.457], [-9.992, 10.021, -9.896], [-1.982, 6.01, -9.874], [-5.997, 10.005, -9.959], [2.018, 6.014, -10.02], [1.953, 1.975, -9.9], [-6.083, 5.995, -9.861], [-6.008, 11.998, -8.508], [-9.997, 12.01, -8.472], [-2.006, 8.004, -8.457], [-2.0, 3.971, -8.513], [-6.016, 8.021, -8.489], [1.994, 4.013, -8.526], [-7.995, 12.014, -7.068], [-12.019, 11.999, -7.082], [-4.012, 12.018, -7.077], [-4.015, 7.992, -7.062], [-3.993, 4.0, -7.071], [-0.001, 4.002, -7.09], [-8.009, 10.01, -5.658], [-8.004, 14.011, -5.658], [-4.0, 5.997, -5.653], [-4.005, 10.008, -5.662], [0.002, 2.0, -5.669], [-0.002, 5.998, -5.663], [-2.001, 10.006, -4.245], [-6.004, 10.006, -4.245], [2.001, 6.004, -4.245], [-2.001, 6.004, -4.245], [-6.004, 14.008, -4.245], [2.001, 2.001, -4.245], [-6.004, 8.005, -2.83], [-6.004, 12.007, -2.83], [-2.001, 4.002, -2.83], [-2.001, 8.005, -2.83], [-10.006, 12.007, -2.83], [2.001, 4.002, -2.83], [0.0, 8.005, -1.415], [-4.002, 8.005, -1.415], [4.002, 4.002, -1.415], [0.0, 4.002, -1.415], [-4.002, 12.007, -1.415], [-8.005, 12.007, -1.415], [-4.002, 6.004, 0.0], [-4.002, 10.006, 0.0], [0.0, 2.001, 0.0], [0.0, 6.004, 0.0], [-8.005, 10.006, 0.0], [-8.005, 14.008, 0.0], [2.001, 6.004, 1.415], [-2.001, 6.004, 1.415], [-6.004, 14.008, 1.415], [2.001, 2.001, 1.415], [-2.001, 10.006, 1.415], [-6.004, 10.006, 1.415], [-2.001, 4.002, 2.83], [-2.001, 8.005, 2.83], [-10.006, 12.007, 2.83], [2.001, 4.002, 2.83], [-6.004, 8.005, 2.83], [-6.004, 12.007, 2.83], [4.002, 4.002, 4.245], [0.0, 4.002, 4.245], [-4.002, 12.007, 4.245], [-8.005, 12.007, 4.245], [0.0, 8.005, 4.245], [-4.002, 8.005, 4.245], [0.007, 2.0, 5.674], [0.014, 6.0, 5.652], [-8.009, 10.015, 5.662], [-8.011, 14.011, 5.677], [-4.001, 5.999, 5.646], [-4.015, 10.009, 5.656], [-6.006, 6.025, 7.044], [-1.99, 5.976, 7.041], [-6.017, 10.02, 7.082], [-10.005, 10.034, 7.087], [2.001, 2.009, 7.119], [2.003, 5.979, 7.085], [-2.027, 8.002, 8.409], [-6.019, 7.988, 8.492], [-5.985, 12.029, 8.48], [-10.042, 12.024, 8.548], [-1.981, 3.996, 8.46], [1.999, 4.01, 8.564], [-4.083, 8.002, 9.955], [-4.003, 11.968, 9.944], [-7.997, 12.072, 9.881], [-0.022, 0.07, 10.055], [0.03, 8.018, 9.845], [-0.043, 3.958, 9.952], [-7.702, 10.041, 11.135], [-8.051, 14.009, 11.345], [-4.022, 5.946, 11.354], [-4.051, 9.968, 11.529], [-0.072, 2.066, 11.556], [-2.053, 7.867, 11.213], [0.046, 6.018, 11.249], [0.752, 4.414, 13.388], [-7.141, 8.613, 13.455], [-8.599, 11.051, 13.417], [-4.68, 3.085, 13.555], [2.063, 1.758, 13.266], [-9.159, 9.078, 13.702], [-5.911, 5.825, 13.279], [-11.121, 9.657, 13.787], [-1.7, 2.878, 13.715], [-4.29, 8.258, 13.818], [-5.617, 11.024, 13.76], [-3.06, 5.587, 13.867], [-0.401, 0.233, 13.828], [-3.299, 2.034, 14.63], [-5.925, 7.397, 14.647], [-8.791, 12.768, 14.688], [-0.884, 4.945, 15.639], [-8.948, 8.99, 15.754], [-10.237, 11.679, 15.696], [0.435, 2.361, 15.526], [-7.526, 6.36, 15.63], [-2.26, 7.709, 15.684], [-2.817, 5.691, 15.884], [-5.549, 10.952, 15.847], [-0.197, 0.368, 15.819], [-6.082, 8.951, 16.137], [-2.164, 0.99, 16.108], [-3.421, 3.637, 16.095], [-8.834, 14.334, 16.144], [-7.506, 11.666, 16.064], [-4.821, 6.307, 16.103], [0.322, 3.85, 16.978], [-9.03, 10.65, 17.09], [-6.379, 5.27, 17.045], [-2.662, 5.567, 17.998], [0.022, 0.268, 17.979], [-5.326, 10.917, 17.99], [-1.254, 2.899, 17.994], [-10.621, 9.612, 18.036], [-3.931, 8.281, 18.063], [-3.246, 3.522, 18.192], [-8.578, 14.266, 18.265], [-5.913, 8.893, 18.259], [-5.208, 4.185, 18.45], [1.445, 2.866, 18.473], [-7.89, 9.53, 18.46], [0.164, 5.496, 18.418], [-9.178, 12.24, 18.493], [-6.491, 6.869, 18.497], [-0.116, 1.838, 19.428], [-9.463, 8.5, 19.406], [-2.777, 7.18, 19.422], [-3.048, 3.412, 20.301], [-12.425, 10.171, 20.396], [-5.746, 8.836, 20.383], [-1.681, 0.774, 20.34], [-7.025, 11.495, 20.383], [-4.361, 6.171, 20.378], [-3.66, 1.378, 20.546], [-9.002, 12.145, 20.602], [-6.323, 6.824, 20.645], [-1.623, 6.024, 20.747], [1.026, 0.776, 20.851], [-8.316, 7.421, 20.804], [-0.248, 3.372, 20.889], [-9.59, 10.109, 20.816], [-6.907, 4.795, 20.835], [-0.564, -0.187, 21.845], [-5.872, 10.439, 21.834], [-3.202, 5.018, 21.7]]}}, {"contact_face": "(100)", "contact_strains_percent": [6.0, -6.5], "area_angstrom2": 64.1, "formula": "B24Be32Pd58Te36", "electron_barrier_eV": 1.52, "hole_barrier_eV": 0.88, "interface_energy_J_per_m2": 0.69, "k_mesh": [6, 2, 1], "largest_force_eV_per_angstrom": 0.075, "relaxation_settled": true, "thickest_mixed_layer_angstrom": 0.3, "contact_atoms": 82, "contact_atoms_over_3.6_angstrom_from_the_semiconductors": 61, "structure_from_the_learned_potential": {"lattice_angstrom": [[4.002, 4.002, 0.0], [-8.005, 8.005, 0.0], [-1.891, 2.098, 41.335]], "species": ["Pd", "Pd", "Pd", "Pd", "Pd", "Pd", "Pd", "Pd", "B", "B", "B", "B", "Pd", "Pd", "Pd", "Pd", "Pd", "Pd", "Pd", "Pd", "Te", "Te", "Te", "Te", "Pd", "Be", "Be", "Be", "Be", "Te", "Te", "Te", "Te", "Be", "Be", "Be", "Be", "Te", "Te", "Te", "Te", "Be", "Be", "Be", "Be", "Te", "Te", "Te", "Te", "Be", "Be", "Be", "Be", "Te", "Te", "Te", "Te", "Be", "Be", "Be", "Be", "Te", "Te", "Te", "Te", "Be", "Be", "Be", "Be", "Te", "Te", "Te", "Te", "Be", "Be", "Be", "Be", "Te", "Te", "Te", "Te", "Be", "Be", "Be", "Be", "Pd", "Te", "Te", "Te", "Te", "Pd", "Pd", "Pd", "Pd", "Pd", "Pd", "Pd", "Pd", "B", "B", "B", "B", "Pd", "Pd", "Pd", "Pd", "Pd", "Pd", "Pd", "Pd", "B", "B", "B", "B", "Pd", "Pd", "Pd", "Pd", "Pd", "Pd", "Pd", "Pd", "B", "B", "B", "B", "Pd", "Pd", "Pd", "Pd", "Pd", "Pd", "Pd", "Pd", "B", "B", "B", "B", "Pd", "Pd", "Pd", "Pd", "Pd", "Pd", "Pd", "Pd", "B", "B", "B", "B"], "cartesian_positions_angstrom": [[-4.797, 8.65, -15.976], [-1.782, 7.658, -15.93], [1.21, 6.668, -15.903], [-0.734, 4.592, -15.902], [-2.746, 10.615, -15.932], [2.243, 3.553, -15.941], [-3.714, 5.574, -15.896], [0.192, 1.532, -15.855], [0.601, 3.307, -14.698], [-4.411, 10.38, -14.708], [-1.386, 9.382, -14.694], [-2.386, 4.393, -14.64], [-3.122, 8.977, -13.676], [1.88, 1.96, -13.635], [1.206, 4.914, -13.645], [-5.099, 7.063, -13.628], [-1.081, 3.12, -13.571], [-2.06, 6.083, -13.57], [-0.104, 8.077, -13.496], [-3.989, 11.868, -13.352], [0.004, 6.02, -11.503], [-4.015, 6.004, -11.39], [-0.016, 1.857, -11.391], [-3.996, 10.058, -11.321], [-2.031, 7.994, -11.237], [-1.972, 5.966, -9.962], [1.952, 1.976, -9.957], [-2.004, 2.006, -9.984], [-6.007, 6.037, -9.882], [1.979, 4.001, -8.545], [-1.99, 3.992, -8.541], [-5.995, 8.019, -8.484], [-1.986, 7.995, -8.421], [3.979, 4.007, -7.095], [0.005, 4.0, -7.096], [-3.952, 4.001, -7.066], [-4.023, 8.006, -7.046], [-0.004, 2.003, -5.674], [0.008, 5.994, -5.668], [-3.998, 5.999, -5.655], [-4.007, 10.016, -5.664], [-6.004, 6.004, -4.245], [2.001, 2.001, -4.245], [2.001, 6.004, -4.245], [-2.001, 6.004, -4.245], [-6.004, 8.005, -2.83], [2.001, 4.002, -2.83], [-2.001, 4.002, -2.83], [-2.001, 8.005, -2.83], [0.0, 8.005, -1.415], [-4.002, 8.005, -1.415], [0.0, 0.0, -1.415], [0.0, 4.002, -1.415], [-4.002, 6.004, 0.0], [-4.002, 10.006, 0.0], [0.0, 2.001, 0.0], [0.0, 6.004, 0.0], [2.001, 6.004, 1.415], [-2.001, 6.004, 1.415], [-2.001, 10.006, 1.415], [2.001, 2.001, 1.415], [-2.001, 4.002, 2.83], [-2.001, 8.005, 2.83], [-6.004, 8.005, 2.83], [2.001, 4.002, 2.83], [0.0, 0.0, 4.245], [0.0, 4.002, 4.245], [-4.002, 4.002, 4.245], [-4.002, 8.005, 4.245], [-0.018, 2.003, 5.663], [-0.003, 6.007, 5.674], [-3.994, 5.996, 5.668], [-4.001, 10.004, 5.655], [1.993, 2.026, 7.042], [-1.999, 9.961, 7.065], [-2.0, 6.002, 7.098], [-2.014, 2.022, 7.101], [-5.991, 7.998, 8.415], [1.972, 3.988, 8.485], [-1.985, 8.002, 8.54], [-2.011, 4.024, 8.544], [3.968, 4.011, 9.86], [-3.954, 7.986, 9.96], [0.005, 4.014, 9.97], [-0.006, 7.988, 9.997], [-5.978, 8.121, 11.22], [-0.127, 1.958, 11.332], [0.094, 5.988, 11.391], [-3.979, 10.054, 11.374], [-3.995, 6.015, 11.478], [-2.058, 10.093, 13.347], [-1.948, 2.121, 13.492], [0.156, 4.058, 13.586], [-0.982, 7.188, 13.586], [2.982, 3.132, 13.624], [-2.651, 5.032, 13.595], [-4.06, 8.024, 13.641], [0.987, 1.061, 13.672], [-2.285, 8.486, 14.616], [-3.266, 3.431, 14.652], [-5.278, 9.45, 14.686], [-0.276, 2.459, 14.716], [-3.593, 9.679, 15.873], [-4.617, 4.75, 15.833], [-1.632, 3.668, 15.911], [0.338, 5.707, 15.882], [-5.692, 7.723, 15.925], [1.385, 2.66, 15.964], [-0.694, 0.726, 15.954], [-2.654, 6.781, 15.931], [1.621, 4.436, 17.099], [-7.387, 7.44, 17.077], [-1.37, 5.464, 17.034], [-4.367, 6.468, 17.06], [-0.062, 4.235, 18.269], [2.964, 3.2, 18.294], [-3.038, 5.234, 18.251], [-6.037, 6.219, 18.269], [-2.026, 2.192, 18.302], [0.971, 1.174, 18.33], [-1.011, 7.214, 18.272], [-4.028, 8.214, 18.291], [-3.332, 3.466, 19.452], [-0.338, 2.46, 19.467], [-2.328, 8.451, 19.451], [-5.341, 9.448, 19.489], [1.345, 2.714, 20.646], [-3.644, 9.684, 20.653], [-1.654, 3.717, 20.638], [-0.645, 8.702, 20.639], [0.344, 5.72, 20.681], [3.346, 4.716, 20.695], [-2.654, 6.707, 20.681], [-5.65, 7.687, 20.683], [1.658, 4.465, 21.865], [-7.343, 7.444, 21.852], [-1.339, 5.47, 21.863], [-4.332, 6.448, 21.873], [-0.036, 4.194, 23.018], [2.972, 3.19, 23.015], [-3.021, 5.192, 23.039], [-6.027, 6.199, 23.035], [-2.07, 2.241, 23.049], [0.97, 1.196, 23.049], [-1.05, 7.238, 23.07], [-4.04, 8.218, 23.07], [-3.392, 3.458, 24.294], [-0.38, 2.444, 24.22], [-2.374, 8.462, 24.279], [-5.374, 9.454, 24.265]]}, "structure_relaxed_in_r2scan": {"lattice_angstrom": [[4.002, 4.002, 0.0], [-8.005, 8.005, 0.0], [-1.905, 2.098, 41.32]], "species": ["Pd", "Pd", "Pd", "Pd", "Pd", "Pd", "Pd", "Pd", "B", "B", "B", "B", "Pd", "Pd", "Pd", "Pd", "Pd", "Pd", "Pd", "Pd", "Te", "Te", "Te", "Te", "Pd", "Be", "Be", "Be", "Be", "Te", "Te", "Te", "Te", "Be", "Be", "Be", "Be", "Te", "Te", "Te", "Te", "Be", "Be", "Be", "Be", "Te", "Te", "Te", "Te", "Be", "Be", "Be", "Be", "Te", "Te", "Te", "Te", "Be", "Be", "Be", "Be", "Te", "Te", "Te", "Te", "Be", "Be", "Be", "Be", "Te", "Te", "Te", "Te", "Be", "Be", "Be", "Be", "Te", "Te", "Te", "Te", "Be", "Be", "Be", "Be", "Pd", "Te", "Te", "Te", "Te", "Pd", "Pd", "Pd", "Pd", "Pd", "Pd", "Pd", "Pd", "B", "B", "B", "B", "Pd", "Pd", "Pd", "Pd", "Pd", "Pd", "Pd", "Pd", "B", "B", "B", "B", "Pd", "Pd", "Pd", "Pd", "Pd", "Pd", "Pd", "Pd", "B", "B", "B", "B", "Pd", "Pd", "Pd", "Pd", "Pd", "Pd", "Pd", "Pd", "B", "B", "B", "B", "Pd", "Pd", "Pd", "Pd", "Pd", "Pd", "Pd", "Pd", "B", "B", "B", "B"], "cartesian_positions_angstrom": [[-4.762, 8.667, -15.964], [-1.758, 7.678, -15.936], [1.223, 6.72, -15.914], [-0.76, 4.63, -15.893], [-2.765, 10.66, -15.895], [2.234, 3.547, -15.958], [-3.75, 5.616, -15.898], [0.181, 1.577, -15.843], [0.593, 3.367, -14.696], [-4.436, 10.392, -14.697], [-1.39, 9.384, -14.668], [-2.402, 4.417, -14.632], [-3.132, 8.997, -13.66], [1.85, 2.018, -13.621], [1.257, 4.976, -13.688], [-5.071, 7.075, -13.625], [-1.065, 3.201, -13.519], [-2.123, 6.116, -13.566], [-0.114, 8.065, -13.495], [-3.95, 11.86, -13.329], [0.02, 5.962, -11.501], [-4.026, 5.967, -11.385], [-0.012, 1.818, -11.37], [-3.991, 10.018, -11.31], [-2.013, 7.916, -11.228], [-1.975, 5.921, -9.959], [1.958, 1.975, -9.95], [-2.018, 1.976, -9.98], [-6.002, 6.037, -9.888], [1.978, 3.987, -8.528], [-1.982, 3.964, -8.531], [-6.0, 8.014, -8.48], [-1.997, 7.984, -8.426], [3.981, 4.0, -7.095], [0.006, 3.987, -7.087], [-3.96, 3.992, -7.076], [-4.027, 8.004, -7.051], [-0.005, 1.994, -5.665], [0.007, 5.992, -5.665], [-3.998, 5.995, -5.657], [-4.006, 10.012, -5.657], [-6.004, 6.004, -4.245], [2.001, 2.001, -4.245], [2.001, 6.004, -4.245], [-2.001, 6.004, -4.245], [-6.004, 8.005, -2.83], [2.001, 4.002, -2.83], [-2.001, 4.002, -2.83], [-2.001, 8.005, -2.83], [0.0, 8.005, -1.415], [-4.002, 8.005, -1.415], [0.0, 0.0, -1.415], [0.0, 4.002, -1.415], [-4.002, 6.004, 0.0], [-4.002, 10.006, 0.0], [0.0, 2.001, 0.0], [0.0, 6.004, 0.0], [2.001, 6.004, 1.415], [-2.001, 6.004, 1.415], [-2.001, 10.006, 1.415], [2.001, 2.001, 1.415], [-2.001, 4.002, 2.83], [-2.001, 8.005, 2.83], [-6.004, 8.005, 2.83], [2.001, 4.002, 2.83], [0.0, 0.0, 4.245], [0.0, 4.002, 4.245], [-4.002, 4.002, 4.245], [-4.002, 8.005, 4.245], [-0.018, 2.003, 5.658], [-0.002, 6.007, 5.668], [-3.989, 5.997, 5.664], [-3.995, 10.004, 5.654], [1.994, 2.025, 7.038], [-1.989, 9.966, 7.069], [-1.992, 5.993, 7.097], [-2.013, 2.015, 7.102], [-5.987, 8.008, 8.414], [1.974, 3.981, 8.479], [-1.968, 7.996, 8.527], [-1.999, 4.018, 8.542], [3.969, 4.005, 9.861], [-3.934, 7.995, 9.94], [0.018, 4.002, 9.966], [0.008, 7.989, 9.993], [-5.941, 8.1, 11.224], [-0.081, 1.95, 11.318], [0.097, 5.98, 11.365], [-3.975, 10.055, 11.385], [-4.005, 6.024, 11.461], [-2.066, 10.067, 13.315], [-1.979, 2.165, 13.485], [0.125, 4.105, 13.622], [-0.988, 7.175, 13.576], [2.953, 3.156, 13.629], [-2.708, 5.066, 13.615], [-4.066, 8.016, 13.631], [0.944, 1.08, 13.669], [-2.31, 8.471, 14.618], [-3.283, 3.451, 14.669], [-5.303, 9.454, 14.661], [-0.309, 2.48, 14.711], [-3.628, 9.721, 15.843], [-4.661, 4.765, 15.828], [-1.656, 3.676, 15.928], [0.324, 5.745, 15.907], [-5.674, 7.751, 15.934], [1.352, 2.69, 15.954], [-0.679, 0.742, 15.958], [-2.659, 6.803, 15.942], [1.637, 4.453, 17.063], [-7.366, 7.445, 17.058], [-1.361, 5.458, 17.033], [-4.359, 6.465, 17.047], [-0.022, 4.18, 18.25], [2.988, 3.15, 18.259], [-3.029, 5.185, 18.219], [-6.022, 6.171, 18.236], [-2.026, 2.155, 18.33], [0.971, 1.141, 18.345], [-1.012, 7.155, 18.315], [-4.024, 8.168, 18.317], [-3.337, 3.47, 19.448], [-0.34, 2.459, 19.462], [-2.336, 8.458, 19.451], [-5.346, 9.451, 19.475], [1.331, 2.75, 20.625], [-3.663, 9.74, 20.62], [-1.661, 3.772, 20.6], [-0.654, 8.762, 20.6], [0.344, 5.773, 20.718], [3.336, 4.751, 20.707], [-2.653, 6.758, 20.712], [-5.66, 7.736, 20.702], [1.661, 4.463, 21.863], [-7.342, 7.452, 21.856], [-1.336, 5.474, 21.866], [-4.328, 6.454, 21.867], [-0.034, 4.151, 22.982], [2.976, 3.158, 22.993], [-3.013, 5.137, 22.999], [-6.018, 6.156, 22.99], [-2.028, 2.18, 23.078], [0.983, 1.153, 23.08], [-1.026, 7.194, 23.094], [-4.013, 8.174, 23.08], [-3.382, 3.455, 24.3], [-0.365, 2.468, 24.263], [-2.355, 8.47, 24.275], [-5.352, 9.452, 24.252]]}}, {"contact_face": "(111)", "contact_strains_percent": [3.1, -4.9], "area_angstrom2": 96.1, "formula": "B29Be45Pd73Te48", "electron_barrier_eV": 1.73, "hole_barrier_eV": 0.68, "interface_energy_J_per_m2": 0.78, "rough_electron_barriers_at_the_semiconductors_upper_and_lower_faces_from_the_field_in_its_middle_eV": [1.58, 1.89], "k_mesh": [4, 4, 1], "largest_force_eV_per_angstrom": 0.052, "relaxation_settled": true, "thickest_mixed_layer_angstrom": 1.6, "contact_atoms": 102, "contact_atoms_over_3.6_angstrom_from_the_semiconductors": 65, "structure_from_the_learned_potential": {"lattice_angstrom": [[-4.002, 8.005, 0.0], [-8.005, -8.005, 0.0], [5.616, -0.098, 36.272]], "species": ["Pd", "Pd", "Pd", "Pd", "Pd", "Pd", "B", "B", "B", "Pd", "Pd", "Pd", "Pd", "Pd", "Pd", "B", "B", "B", "Be", "Pd", "Pd", "Pd", "Pd", "Pd", "Pd", "B", "Pd", "Pd", "Pd", "Pd", "Pd", "Pd", "Be", "Be", "Te", "Te", "Te", "Te", "Te", "Te", "Be", "Be", "Be", "Be", "Be", "Be", "Te", "Te", "Te", "Te", "Te", "Te", "Be", "Be", "Be", "Be", "Be", "Be", "Te", "Te", "Te", "Te", "Te", "Te", "Be", "Be", "Be", "Be", "Be", "Be", "Te", "Te", "Te", "Te", "Te", "Te", "Be", "Be", "Be", "Be", "Be", "Be", "Te", "Te", "Te", "Te", "Te", "Te", "Be", "Be", "Be", "Be", "Be", "Be", "Te", "Te", "Te", "Te", "Te", "Te", "Be", "Be", "Be", "Be", "Be", "Be", "Te", "Te", "Te", "Te", "Te", "Te", "Be", "Be", "Be", "Be", "Be", "Be", "Te", "Te", "Te", "Te", "Pd", "Te", "Te", "Pd", "Pd", "Pd", "Pd", "Pd", "Pd", "Pd", "B", "Pd", "Pd", "Pd", "Pd", "Pd", "B", "B", "B", "Pd", "Pd", "Pd", "Pd", "Pd", "Pd", "B", "B", "B", "Pd", "Pd", "Pd", "Pd", "Pd", "Pd", "B", "B", "B", "Pd", "Pd", "Pd", "Pd", "Pd", "Pd", "B", "B", "B", "Pd", "Pd", "Pd", "Pd", "Pd", "Pd", "B", "B", "B", "Pd", "Pd", "Pd", "Pd", "Pd", "Pd", "B", "B", "B", "Pd", "Pd", "Pd", "Pd", "Pd", "Pd", "B", "B", "B"], "cartesian_positions_angstrom": [[-6.864, -2.919, -13.72], [-0.302, -0.238, -13.646], [-2.943, 1.114, -13.59], [-4.322, -4.18, -13.606], [-9.651, -1.521, -13.51], [-5.617, 2.351, -13.564], [-7.728, 1.897, -13.336], [-2.362, -0.86, -13.277], [-8.926, -3.445, -13.111], [-7.212, -0.115, -13.194], [-3.189, 3.909, -13.168], [-4.528, -1.365, -13.213], [-5.875, 5.182, -13.124], [-8.577, -5.449, -13.022], [-9.896, 1.374, -13.098], [-10.857, -0.334, -12.122], [-3.925, 2.244, -12.068], [-5.374, -2.906, -12.056], [-7.715, -2.109, -11.784], [-3.807, 6.093, -11.361], [-2.36, -0.668, -11.276], [-7.718, 1.942, -11.243], [-6.597, -4.376, -11.29], [-4.995, 0.59, -11.25], [-9.441, -3.352, -11.11], [-7.002, -0.084, -11.086], [-5.138, 3.486, -11.008], [-3.705, -3.208, -10.967], [-7.783, -7.019, -10.879], [-9.122, -0.49, -10.882], [-2.502, 2.062, -10.534], [-6.096, -1.789, -10.205], [-9.798, 1.832, -9.966], [-5.978, 1.976, -9.586], [-2.031, 0.088, -8.656], [-2.045, 3.938, -8.593], [-6.036, -4.034, -8.58], [-6.031, 4.198, -8.533], [-9.965, -0.054, -8.391], [-5.963, 0.019, -8.253], [-8.068, -4.069, -7.161], [-0.079, 0.009, -7.158], [-3.993, 4.037, -7.127], [-4.024, -4.005, -7.131], [-3.878, 0.02, -7.042], [-8.018, -0.003, -6.943], [-3.993, 2.032, -5.663], [-4.011, 6.022, -5.683], [-8.01, -6.023, -5.68], [-8.01, -2.065, -5.662], [-8.007, 2.038, -5.644], [-3.987, -2.011, -5.669], [-2.001, -2.001, -4.245], [-2.001, 2.001, -4.245], [-10.006, -2.001, -4.245], [-6.004, -6.004, -4.245], [-6.004, -2.001, -4.245], [-6.004, 2.001, -4.245], [-2.001, 0.0, -2.83], [-2.001, 4.002, -2.83], [-10.006, 0.0, -2.83], [-6.004, -4.002, -2.83], [-6.004, 0.0, -2.83], [-6.004, 4.002, -2.83], [-4.002, 4.002, -1.415], [-8.005, -8.005, -1.415], [-8.005, -4.002, -1.415], [-8.005, 0.0, -1.415], [-4.002, -4.002, -1.415], [-4.002, 0.0, -1.415], [-4.002, 6.004, 0.0], [-8.005, -6.004, 0.0], [-8.005, -2.001, 0.0], [-8.005, 2.001, 0.0], [-4.002, -2.001, 0.0], [-4.002, 2.001, 0.0], [-2.001, 2.001, 1.415], [-10.006, -2.001, 1.415], [-6.004, -6.004, 1.415], [-6.004, -2.001, 1.415], [-6.004, 2.001, 1.415], [-2.001, -2.001, 1.415], [-2.001, 4.002, 2.83], [-10.006, 0.0, 2.83], [-6.004, -4.002, 2.83], [-6.004, 0.0, 2.83], [-6.004, 4.002, 2.83], [-2.001, 0.0, 2.83], [-8.005, -8.005, 4.245], [-8.005, -4.002, 4.245], [-8.005, 0.0, 4.245], [-4.002, -4.002, 4.245], [-4.002, 0.0, 4.245], [-4.002, 4.002, 4.245], [-8.001, -6.003, 5.658], [-8.005, -2.003, 5.671], [-8.01, 2.004, 5.668], [-4.004, -2.011, 5.662], [-4.011, 2.006, 5.664], [-3.999, 5.998, 5.659], [-1.999, 2.048, 7.054], [-6.001, 5.96, 7.059], [-6.0, -1.998, 7.087], [-10.013, 1.987, 7.085], [-10.014, -2.001, 7.086], [-6.012, 2.01, 7.088], [-2.003, 0.001, 8.399], [-6.03, -4.016, 8.497], [-6.021, 0.015, 8.508], [-9.991, -0.017, 8.518], [-2.016, 4.011, 8.525], [-5.991, 3.998, 8.542], [-8.036, 3.949, 9.905], [-3.987, 0.032, 9.876], [-0.018, 0.019, 9.879], [-8.019, -3.958, 9.939], [-8.017, -0.049, 9.994], [-3.997, 3.969, 9.994], [-4.213, -1.987, 11.196], [-8.07, -5.998, 11.279], [-7.833, 1.976, 11.333], [-3.844, 6.01, 11.386], [-2.015, -0.146, 11.338], [-7.973, -2.031, 11.527], [-3.975, 1.961, 11.546], [-1.898, 2.703, 13.245], [-4.547, 4.112, 13.323], [-5.827, -1.456, 13.344], [-8.41, 0.138, 13.401], [-2.956, -2.427, 13.435], [-10.004, -2.314, 13.454], [-7.126, -6.593, 13.619], [-6.616, 3.617, 13.642], [-8.642, 3.11, 13.717], [-5.996, 1.66, 13.723], [-4.647, 7.059, 13.773], [-7.419, -3.82, 13.766], [-3.383, 0.34, 13.858], [-2.749, 4.099, 14.522], [-4.256, -1.28, 14.666], [-9.391, 1.374, 14.648], [-7.707, -1.543, 15.507], [-1.086, 1.18, 15.563], [-3.675, 2.455, 15.638], [-10.299, -0.316, 15.671], [-4.987, -2.974, 15.705], [-6.286, 3.8, 15.684], [-7.138, -3.499, 15.708], [-5.748, 1.791, 15.796], [-4.458, 7.26, 15.765], [-9.255, -4.023, 16.004], [-3.841, 5.276, 16.011], [-2.583, -1.363, 16.08], [-7.852, 1.292, 16.103], [-5.288, -0.161, 16.166], [-6.509, -5.45, 16.113], [-2.062, 2.284, 16.995], [-8.651, -0.438, 17.003], [-3.379, -3.023, 17.073], [-4.232, 7.351, 17.88], [-6.905, -3.328, 17.875], [-5.547, 2.004, 17.931], [-9.531, -2.065, 18.0], [-8.21, 3.296, 18.052], [-2.911, 0.628, 18.024], [-3.655, 5.388, 18.104], [-6.33, -5.279, 18.199], [-5.011, 0.052, 18.274], [-5.763, 4.838, 18.415], [-8.448, -5.845, 18.362], [-7.115, -0.523, 18.456], [-3.098, 3.442, 18.446], [-9.75, 0.755, 18.455], [-4.447, -1.913, 18.544], [-1.291, 0.493, 19.347], [-7.938, -2.227, 19.382], [-6.618, 3.18, 19.406], [-3.406, 5.559, 20.215], [-6.092, -5.149, 20.292], [-4.8, 0.174, 20.37], [-8.759, -3.899, 20.35], [-7.442, 1.492, 20.371], [-2.115, -1.185, 20.34], [-2.871, 3.608, 20.564], [-9.531, 0.897, 20.568], [-4.214, -1.784, 20.661], [-4.974, 2.969, 20.684], [-11.661, 0.37, 20.678], [-6.335, -2.372, 20.755], [-2.345, 1.632, 20.818], [-8.985, -1.062, 20.842], [-7.619, 4.285, 20.966], [-4.461, 6.718, 21.649], [-7.194, -4.033, 21.77], [-5.879, 1.434, 21.8]]}, "structure_relaxed_in_r2scan": {"lattice_angstrom": [[-4.002, 8.005, 0.0], [-8.005, -8.005, 0.0], [5.619, -0.126, 36.269]], "species": ["Pd", "Pd", "Pd", "Pd", "Pd", "Pd", "B", "B", "B", "Pd", "Pd", "Pd", "Pd", "Pd", "Pd", "B", "B", "B", "Be", "Pd", "Pd", "Pd", "Pd", "Pd", "Pd", "B", "Pd", "Pd", "Pd", "Pd", "Pd", "Pd", "Be", "Be", "Te", "Te", "Te", "Te", "Te", "Te", "Be", "Be", "Be", "Be", "Be", "Be", "Te", "Te", "Te", "Te", "Te", "Te", "Be", "Be", "Be", "Be", "Be", "Be", "Te", "Te", "Te", "Te", "Te", "Te", "Be", "Be", "Be", "Be", "Be", "Be", "Te", "Te", "Te", "Te", "Te", "Te", "Be", "Be", "Be", "Be", "Be", "Be", "Te", "Te", "Te", "Te", "Te", "Te", "Be", "Be", "Be", "Be", "Be", "Be", "Te", "Te", "Te", "Te", "Te", "Te", "Be", "Be", "Be", "Be", "Be", "Be", "Te", "Te", "Te", "Te", "Te", "Te", "Be", "Be", "Be", "Be", "Be", "Be", "Te", "Te", "Te", "Te", "Pd", "Te", "Te", "Pd", "Pd", "Pd", "Pd", "Pd", "Pd", "Pd", "B", "Pd", "Pd", "Pd", "Pd", "Pd", "B", "B", "B", "Pd", "Pd", "Pd", "Pd", "Pd", "Pd", "B", "B", "B", "Pd", "Pd", "Pd", "Pd", "Pd", "Pd", "B", "B", "B", "Pd", "Pd", "Pd", "Pd", "Pd", "Pd", "B", "B", "B", "Pd", "Pd", "Pd", "Pd", "Pd", "Pd", "B", "B", "B", "Pd", "Pd", "Pd", "Pd", "Pd", "Pd", "B", "B", "B", "Pd", "Pd", "Pd", "Pd", "Pd", "Pd", "B", "B", "B"], "cartesian_positions_angstrom": [[-6.882, -2.931, -13.698], [-0.301, -0.228, -13.62], [-2.967, 1.12, -13.583], [-4.346, -4.171, -13.58], [-9.672, -1.498, -13.512], [-5.624, 2.375, -13.524], [-7.74, 1.894, -13.34], [-2.368, -0.832, -13.269], [-9.0, -3.436, -13.12], [-7.209, -0.116, -13.193], [-3.19, 3.912, -13.157], [-4.513, -1.376, -13.225], [-5.867, 5.206, -13.102], [-8.561, -5.421, -12.986], [-9.889, 1.383, -13.047], [-10.858, -0.336, -12.099], [-3.918, 2.25, -12.053], [-5.382, -2.879, -12.028], [-7.742, -2.086, -11.812], [-3.795, 6.097, -11.329], [-2.365, -0.661, -11.258], [-7.674, 1.95, -11.234], [-6.588, -4.366, -11.257], [-4.96, 0.578, -11.248], [-9.416, -3.354, -11.094], [-6.989, -0.061, -11.072], [-5.16, 3.48, -10.993], [-3.704, -3.21, -10.941], [-7.818, -7.043, -10.849], [-9.104, -0.484, -10.862], [-2.52, 2.059, -10.486], [-6.128, -1.796, -10.223], [-9.776, 1.778, -10.052], [-5.938, 1.946, -9.567], [-2.022, 0.067, -8.633], [-2.05, 3.944, -8.578], [-6.036, -4.074, -8.587], [-6.037, 4.181, -8.525], [-9.968, -0.028, -8.365], [-5.957, -0.0, -8.236], [-8.066, -4.073, -7.164], [-0.068, 0.018, -7.148], [-4.001, 4.028, -7.122], [-4.024, -4.016, -7.133], [-3.879, 0.021, -7.029], [-8.015, -0.004, -6.952], [-3.994, 2.034, -5.655], [-4.013, 6.023, -5.684], [-8.008, -6.018, -5.674], [-8.012, -2.062, -5.665], [-8.004, 2.03, -5.636], [-3.99, -2.018, -5.668], [-2.001, -2.001, -4.245], [-2.001, 2.001, -4.245], [-10.006, -2.001, -4.245], [-6.004, -6.004, -4.245], [-6.004, -2.001, -4.245], [-6.004, 2.001, -4.245], [-2.001, 0.0, -2.83], [-2.001, 4.002, -2.83], [-10.006, 0.0, -2.83], [-6.004, -4.002, -2.83], [-6.004, 0.0, -2.83], [-6.004, 4.002, -2.83], [-4.002, 4.002, -1.415], [-8.005, -8.005, -1.415], [-8.005, -4.002, -1.415], [-8.005, 0.0, -1.415], [-4.002, -4.002, -1.415], [-4.002, 0.0, -1.415], [-4.002, 6.004, 0.0], [-8.005, -6.004, 0.0], [-8.005, -2.001, 0.0], [-8.005, 2.001, 0.0], [-4.002, -2.001, 0.0], [-4.002, 2.001, 0.0], [-2.001, 2.001, 1.415], [-10.006, -2.001, 1.415], [-6.004, -6.004, 1.415], [-6.004, -2.001, 1.415], [-6.004, 2.001, 1.415], [-2.001, -2.001, 1.415], [-2.001, 4.002, 2.83], [-10.006, 0.0, 2.83], [-6.004, -4.002, 2.83], [-6.004, 0.0, 2.83], [-6.004, 4.002, 2.83], [-2.001, 0.0, 2.83], [-8.005, -8.005, 4.245], [-8.005, -4.002, 4.245], [-8.005, 0.0, 4.245], [-4.002, -4.002, 4.245], [-4.002, 0.0, 4.245], [-4.002, 4.002, 4.245], [-8.0, -6.004, 5.661], [-8.004, -2.005, 5.669], [-8.004, 2.006, 5.668], [-4.005, -2.012, 5.662], [-4.009, 2.005, 5.668], [-3.994, 5.998, 5.657], [-1.997, 2.038, 7.065], [-5.997, 5.952, 7.055], [-5.999, -2.01, 7.088], [-10.005, 1.989, 7.086], [-10.009, -2.009, 7.086], [-6.011, 2.005, 7.094], [-1.995, -0.015, 8.402], [-6.029, -4.019, 8.504], [-6.021, 0.002, 8.504], [-9.972, -0.021, 8.501], [-2.022, 4.007, 8.532], [-5.982, 3.999, 8.539], [-8.018, 3.962, 9.9], [-4.001, 0.023, 9.87], [0.027, -0.011, 9.867], [-8.032, -3.967, 9.943], [-8.01, -0.059, 9.996], [-3.997, 3.974, 10.012], [-4.179, -1.984, 11.186], [-8.052, -6.023, 11.236], [-7.86, 1.972, 11.299], [-3.831, 6.028, 11.381], [-2.003, -0.07, 11.304], [-7.969, -2.045, 11.53], [-4.007, 1.949, 11.533], [-1.893, 2.736, 13.173], [-4.532, 4.1, 13.319], [-5.829, -1.444, 13.33], [-8.413, 0.176, 13.372], [-2.945, -2.396, 13.437], [-10.001, -2.307, 13.494], [-7.125, -6.565, 13.596], [-6.638, 3.633, 13.648], [-8.67, 3.123, 13.702], [-6.0, 1.693, 13.705], [-4.638, 7.043, 13.754], [-7.433, -3.809, 13.755], [-3.388, 0.365, 13.842], [-2.735, 4.072, 14.505], [-4.264, -1.258, 14.656], [-9.408, 1.379, 14.638], [-7.728, -1.523, 15.482], [-1.133, 1.163, 15.519], [-3.704, 2.475, 15.651], [-10.317, -0.27, 15.698], [-4.999, -2.953, 15.698], [-6.289, 3.822, 15.684], [-7.135, -3.472, 15.718], [-5.767, 1.812, 15.798], [-4.46, 7.262, 15.758], [-9.238, -4.044, 15.988], [-3.78, 5.299, 16.001], [-2.584, -1.356, 16.071], [-7.856, 1.299, 16.071], [-5.267, -0.136, 16.155], [-6.498, -5.42, 16.102], [-2.066, 2.273, 16.974], [-8.638, -0.419, 16.995], [-3.386, -3.02, 17.065], [-4.28, 7.328, 17.882], [-6.906, -3.321, 17.887], [-5.591, 1.993, 17.937], [-9.52, -2.053, 17.975], [-8.22, 3.314, 18.068], [-2.928, 0.657, 18.056], [-3.64, 5.39, 18.106], [-6.322, -5.278, 18.193], [-5.022, 0.051, 18.269], [-5.748, 4.817, 18.38], [-8.428, -5.865, 18.315], [-7.118, -0.512, 18.462], [-3.061, 3.449, 18.447], [-9.729, 0.763, 18.461], [-4.412, -1.892, 18.539], [-1.287, 0.492, 19.35], [-7.948, -2.232, 19.378], [-6.617, 3.177, 19.411], [-3.403, 5.542, 20.226], [-6.138, -5.171, 20.299], [-4.859, 0.156, 20.376], [-8.771, -3.907, 20.356], [-7.461, 1.521, 20.423], [-2.114, -1.194, 20.347], [-2.874, 3.593, 20.577], [-9.542, 0.884, 20.568], [-4.216, -1.781, 20.649], [-4.956, 2.935, 20.673], [-11.671, 0.351, 20.686], [-6.343, -2.392, 20.747], [-2.318, 1.628, 20.825], [-8.966, -1.072, 20.844], [-7.599, 4.3, 20.954], [-4.459, 6.682, 21.646], [-7.2, -4.036, 21.782], [-5.869, 1.428, 21.833]]}}, {"contact_face": "(100)", "contact_strains_percent": [6.2, -6.7], "area_angstrom2": 80.1, "formula": "B30Be38Pd70Te40", "electron_barrier_eV": 1.75, "hole_barrier_eV": 0.66, "interface_energy_J_per_m2": 0.77, "k_mesh": [6, 2, 1], "largest_force_eV_per_angstrom": 0.06, "relaxation_settled": true, "thickest_mixed_layer_angstrom": 1.8, "contact_atoms": 100, "contact_atoms_over_3.6_angstrom_from_the_semiconductors": 62, "structure_from_the_learned_potential": {"lattice_angstrom": [[4.002, 4.002, 0.0], [-12.007, 8.005, 0.0], [5.144, -1.857, 38.722]], "species": ["Pd", "Pd", "Pd", "Pd", "Pd", "Pd", "Pd", "Pd", "Pd", "Pd", "B", "B", "B", "Be", "B", "B", "Be", "Pd", "Pd", "Pd", "Pd", "Pd", "Pd", "Pd", "Pd", "Pd", "Pd", "Be", "Te", "Te", "Te", "Te", "Te", "Be", "Be", "Be", "Be", "Be", "Te", "Te", "Te", "Te", "Te", "Be", "Be", "Be", "Be", "Be", "Te", "Te", "Te", "Te", "Te", "Be", "Be", "Be", "Be", "Be", "Te", "Te", "Te", "Te", "Te", "Be", "Be", "Be", "Be", "Be", "Te", "Te", "Te", "Te", "Te", "Be", "Be", "Be", "Be", "Be", "Te", "Te", "Te", "Te", "Te", "Be", "Be", "Be", "Be", "Be", "Te", "Te", "Te", "Te", "Te", "Be", "Be", "Be", "Be", "Be", "Te", "Te", "Te", "Te", "Te", "Pd", "Pd", "Pd", "Pd", "Pd", "Pd", "Pd", "Pd", "Pd", "Pd", "B", "B", "B", "B", "B", "Pd", "Pd", "Pd", "Pd", "Pd", "Pd", "Pd", "Pd", "Pd", "Pd", "B", "B", "B", "B", "B", "Pd", "Pd", "Pd", "Pd", "Pd", "Pd", "Pd", "Pd", "Pd", "Pd", "B", "B", "B", "B", "B", "Pd", "Pd", "Pd", "Pd", "Pd", "Pd", "Pd", "Pd", "Pd", "Pd", "B", "B", "B", "B", "B", "Pd", "Pd", "Pd", "Pd", "Pd", "Pd", "Pd", "Pd", "Pd", "Pd", "B", "B", "B", "B", "B"], "cartesian_positions_angstrom": [[-8.397, 8.151, -13.627], [-4.062, 4.008, -13.412], [-7.309, 4.753, -13.386], [1.087, 5.363, -13.318], [0.204, 0.532, -13.342], [-0.872, 3.303, -13.241], [2.171, 2.579, -13.265], [-2.128, 6.142, -13.251], [-5.387, 6.861, -13.11], [-6.256, 10.023, -13.103], [-8.179, 9.71, -12.193], [-5.782, 4.107, -12.034], [-2.593, 3.039, -12.026], [-7.903, 6.506, -12.113], [0.584, 2.056, -11.878], [-4.984, 8.688, -11.893], [-4.027, 5.335, -11.598], [-9.889, 8.616, -11.256], [-6.987, 8.298, -11.132], [0.818, 3.86, -10.956], [-3.522, 7.428, -10.973], [-4.385, 2.987, -10.896], [-1.225, 1.839, -10.87], [-1.986, 4.672, -10.908], [-8.34, 11.1, -10.806], [-5.966, 5.691, -10.498], [-9.01, 6.031, -10.255], [1.78, 2.186, -9.705], [-1.965, 7.789, -8.562], [-6.01, 7.819, -8.611], [-10.016, 8.036, -8.515], [1.998, 4.266, -8.471], [-1.993, 4.048, -8.38], [-4.001, 7.946, -7.167], [-4.005, 3.999, -7.079], [-7.973, 7.994, -7.125], [-7.994, 12.005, -7.07], [-0.016, 4.048, -7.034], [0.018, 2.01, -5.659], [-8.008, 5.972, -5.716], [-7.998, 9.994, -5.688], [0.002, 6.026, -5.619], [-4.022, 6.003, -5.664], [-6.004, 10.006, -4.245], [-2.001, 6.004, -4.245], [-6.004, 6.004, -4.245], [2.001, 2.001, -4.245], [-2.001, 2.001, -4.245], [-10.006, 8.005, -2.83], [-2.001, 8.005, -2.83], [-6.004, 8.005, -2.83], [2.001, 4.002, -2.83], [-2.001, 4.002, -2.83], [-4.002, 8.005, -1.415], [0.0, 4.002, -1.415], [-4.002, 4.002, -1.415], [-8.005, 8.005, -1.415], [4.002, 4.002, -1.415], [-8.005, 6.004, 0.0], [0.0, 6.004, 0.0], [-4.002, 6.004, 0.0], [-8.005, 10.006, 0.0], [0.0, 2.001, 0.0], [-2.001, 6.004, 1.415], [2.001, 2.001, 1.415], [-2.001, 2.001, 1.415], [-6.004, 6.004, 1.415], [-6.004, 10.006, 1.415], [-2.001, 8.005, 2.83], [2.001, 4.002, 2.83], [-2.001, 4.002, 2.83], [-6.004, 8.005, 2.83], [-10.006, 8.005, 2.83], [0.0, 4.002, 4.245], [-8.005, 8.005, 4.245], [4.002, 4.002, 4.245], [-4.002, 4.002, 4.245], [-4.002, 8.005, 4.245], [0.007, 6.001, 5.666], [-8.014, 10.008, 5.662], [-0.007, 2.0, 5.666], [-3.995, 6.004, 5.656], [-8.011, 5.999, 5.656], [-6.001, 6.002, 7.054], [-6.013, 10.001, 7.076], [-1.994, 6.011, 7.077], [1.988, 2.0, 7.082], [-2.001, 2.0, 7.097], [-6.021, 7.984, 8.474], [-5.978, 4.014, 8.486], [-10.01, 8.002, 8.494], [-1.999, 4.015, 8.514], [1.982, 3.994, 8.519], [-4.004, 7.996, 9.85], [-8.002, 11.954, 9.913], [-8.011, 7.978, 9.935], [-3.994, 4.027, 9.944], [-0.019, 4.011, 9.965], [-8.091, 5.947, 11.297], [-3.912, 6.057, 11.307], [-0.094, 1.958, 11.318], [-7.926, 9.968, 11.338], [-0.007, 6.04, 11.418], [-1.97, 6.354, 13.182], [-2.1, 1.503, 13.198], [-5.963, 10.065, 13.388], [-4.93, 7.221, 13.495], [-7.894, 8.014, 13.502], [-11.094, 8.838, 13.546], [-6.863, 5.137, 13.553], [-0.353, 3.611, 13.532], [-9.202, 10.769, 13.569], [-3.704, 4.056, 13.646], [-1.885, 4.762, 14.479], [-5.068, 5.521, 14.535], [-7.445, 11.164, 14.578], [1.378, 4.085, 14.581], [-8.247, 6.397, 14.625], [-0.152, 5.25, 15.652], [-3.339, 5.856, 15.72], [3.096, 4.366, 15.778], [-9.743, 7.502, 15.786], [-5.446, 3.894, 15.833], [-6.532, 6.653, 15.854], [-4.594, 8.704, 15.867], [-2.093, 3.129, 15.84], [-7.744, 9.511, 15.854], [1.052, 2.436, 15.911], [-3.9, 2.857, 16.955], [-0.69, 2.009, 17.043], [-3.155, 7.527, 17.008], [-6.33, 8.362, 17.025], [-9.515, 9.223, 16.965], [-1.624, 6.513, 18.187], [-2.452, 1.744, 18.181], [-4.868, 7.255, 18.198], [-8.075, 8.085, 18.185], [0.786, 0.91, 18.187], [-3.635, 4.525, 18.222], [-0.433, 3.754, 18.195], [-6.859, 5.232, 18.266], [-6.047, 10.067, 18.242], [2.788, 2.911, 18.214], [-5.12, 5.566, 19.431], [-1.89, 4.822, 19.407], [-8.305, 6.373, 19.4], [-7.492, 11.21, 19.394], [1.317, 4.007, 19.365], [-0.129, 5.09, 20.574], [3.051, 4.32, 20.551], [-3.37, 5.871, 20.608], [-6.575, 6.71, 20.579], [-9.76, 7.485, 20.573], [-5.377, 3.885, 20.664], [-2.133, 3.128, 20.652], [-4.536, 8.68, 20.631], [-7.8, 9.525, 20.632], [1.059, 2.332, 20.645], [-3.864, 2.798, 21.789], [-0.679, 2.01, 21.798], [-3.093, 7.529, 21.88], [-6.328, 8.449, 21.749], [-9.519, 9.182, 21.821], [-1.564, 6.37, 22.935], [-2.425, 1.587, 22.916], [-4.914, 7.351, 22.961], [-8.05, 8.072, 22.971], [0.729, 0.804, 22.907], [-3.659, 4.45, 23.098], [-0.442, 3.657, 23.127], [-6.84, 5.244, 23.058], [-6.107, 10.118, 23.038], [2.741, 2.856, 23.076], [-5.111, 5.693, 24.198], [-1.936, 4.735, 24.293], [-8.367, 6.363, 24.182], [-7.552, 11.178, 24.296], [1.29, 3.993, 24.278]]}, "structure_relaxed_in_r2scan": {"lattice_angstrom": [[4.002, 4.002, 0.0], [-12.007, 8.005, 0.0], [5.149, -1.867, 38.692]], "species": ["Pd", "Pd", "Pd", "Pd", "Pd", "Pd", "Pd", "Pd", "Pd", "Pd", "B", "B", "B", "Be", "B", "B", "Be", "Pd", "Pd", "Pd", "Pd", "Pd", "Pd", "Pd", "Pd", "Pd", "Pd", "Be", "Te", "Te", "Te", "Te", "Te", "Be", "Be", "Be", "Be", "Be", "Te", "Te", "Te", "Te", "Te", "Be", "Be", "Be", "Be", "Be", "Te", "Te", "Te", "Te", "Te", "Be", "Be", "Be", "Be", "Be", "Te", "Te", "Te", "Te", "Te", "Be", "Be", "Be", "Be", "Be", "Te", "Te", "Te", "Te", "Te", "Be", "Be", "Be", "Be", "Be", "Te", "Te", "Te", "Te", "Te", "Be", "Be", "Be", "Be", "Be", "Te", "Te", "Te", "Te", "Te", "Be", "Be", "Be", "Be", "Be", "Te", "Te", "Te", "Te", "Te", "Pd", "Pd", "Pd", "Pd", "Pd", "Pd", "Pd", "Pd", "Pd", "Pd", "B", "B", "B", "B", "B", "Pd", "Pd", "Pd", "Pd", "Pd", "Pd", "Pd", "Pd", "Pd", "Pd", "B", "B", "B", "B", "B", "Pd", "Pd", "Pd", "Pd", "Pd", "Pd", "Pd", "Pd", "Pd", "Pd", "B", "B", "B", "B", "B", "Pd", "Pd", "Pd", "Pd", "Pd", "Pd", "Pd", "Pd", "Pd", "Pd", "B", "B", "B", "B", "B", "Pd", "Pd", "Pd", "Pd", "Pd", "Pd", "Pd", "Pd", "Pd", "Pd", "B", "B", "B", "B", "B"], "cartesian_positions_angstrom": [[-8.416, 8.107, -13.568], [-4.112, 4.024, -13.397], [-7.36, 4.766, -13.367], [1.064, 5.4, -13.311], [0.181, 0.562, -13.287], [-0.875, 3.298, -13.235], [2.157, 2.562, -13.252], [-2.158, 6.166, -13.243], [-5.406, 6.876, -13.128], [-6.335, 10.028, -13.097], [-8.223, 9.685, -12.148], [-5.806, 4.119, -12.006], [-2.582, 3.039, -12.008], [-7.91, 6.475, -12.049], [0.585, 2.089, -11.822], [-5.052, 8.698, -11.888], [-4.028, 5.344, -11.576], [-9.903, 8.592, -11.23], [-7.016, 8.271, -11.102], [0.868, 3.925, -10.975], [-3.57, 7.467, -10.962], [-4.376, 3.008, -10.891], [-1.213, 1.897, -10.801], [-1.972, 4.684, -10.938], [-8.354, 11.119, -10.798], [-5.966, 5.705, -10.503], [-9.1, 6.028, -10.229], [1.748, 2.171, -9.711], [-1.933, 7.802, -8.549], [-5.991, 7.844, -8.562], [-9.984, 8.036, -8.495], [2.007, 4.2, -8.463], [-1.972, 3.94, -8.423], [-3.968, 7.962, -7.155], [-3.975, 3.989, -7.091], [-7.956, 8.015, -7.107], [-7.978, 12.004, -7.072], [-0.01, 4.032, -7.047], [0.021, 2.006, -5.656], [-8.006, 5.982, -5.708], [-7.994, 10.006, -5.674], [-0.008, 6.013, -5.634], [-4.002, 5.996, -5.67], [-6.004, 10.006, -4.245], [-2.001, 6.004, -4.245], [-6.004, 6.004, -4.245], [2.001, 2.001, -4.245], [-2.001, 2.001, -4.245], [-10.006, 8.005, -2.83], [-2.001, 8.005, -2.83], [-6.004, 8.005, -2.83], [2.001, 4.002, -2.83], [-2.001, 4.002, -2.83], [-4.002, 8.005, -1.415], [0.0, 4.002, -1.415], [-4.002, 4.002, -1.415], [-8.005, 8.005, -1.415], [4.002, 4.002, -1.415], [-8.005, 6.004, 0.0], [0.0, 6.004, 0.0], [-4.002, 6.004, 0.0], [-8.005, 10.006, 0.0], [0.0, 2.001, 0.0], [-2.001, 6.004, 1.415], [2.001, 2.001, 1.415], [-2.001, 2.001, 1.415], [-6.004, 6.004, 1.415], [-6.004, 10.006, 1.415], [-2.001, 8.005, 2.83], [2.001, 4.002, 2.83], [-2.001, 4.002, 2.83], [-6.004, 8.005, 2.83], [-10.006, 8.005, 2.83], [0.0, 4.002, 4.245], [-8.005, 8.005, 4.245], [4.002, 4.002, 4.245], [-4.002, 4.002, 4.245], [-4.002, 8.005, 4.245], [0.009, 6.004, 5.67], [-8.01, 10.01, 5.663], [-0.001, 2.004, 5.668], [-3.991, 6.005, 5.659], [-8.004, 5.999, 5.658], [-5.994, 6.006, 7.059], [-6.006, 10.006, 7.073], [-1.992, 6.009, 7.081], [1.995, 2.007, 7.085], [-1.994, 2.001, 7.095], [-6.015, 7.993, 8.475], [-5.974, 4.012, 8.49], [-9.996, 8.005, 8.492], [-1.993, 4.015, 8.521], [1.997, 4.01, 8.527], [-3.998, 8.017, 9.853], [-7.982, 11.974, 9.918], [-8.005, 7.992, 9.939], [-3.986, 4.028, 9.946], [-0.006, 4.026, 9.958], [-8.058, 5.968, 11.299], [-3.951, 6.068, 11.287], [-0.033, 1.986, 11.284], [-7.938, 9.979, 11.312], [0.0, 6.061, 11.462], [-2.019, 6.358, 13.154], [-2.03, 1.451, 13.133], [-5.977, 10.089, 13.376], [-4.931, 7.222, 13.508], [-7.871, 8.016, 13.482], [-11.14, 8.856, 13.563], [-6.894, 5.127, 13.574], [-0.371, 3.658, 13.506], [-9.219, 10.741, 13.571], [-3.696, 4.026, 13.649], [-1.89, 4.786, 14.486], [-5.072, 5.509, 14.506], [-7.455, 11.173, 14.572], [1.373, 4.096, 14.552], [-8.278, 6.424, 14.615], [-0.166, 5.219, 15.683], [-3.361, 5.878, 15.703], [3.063, 4.348, 15.788], [-9.759, 7.483, 15.804], [-5.42, 3.927, 15.864], [-6.562, 6.669, 15.844], [-4.595, 8.719, 15.866], [-2.12, 3.168, 15.861], [-7.765, 9.518, 15.843], [1.037, 2.456, 15.902], [-3.902, 2.822, 16.961], [-0.691, 2.015, 16.986], [-3.146, 7.542, 16.964], [-6.323, 8.369, 16.986], [-9.522, 9.216, 16.935], [-1.631, 6.454, 18.151], [-2.426, 1.69, 18.153], [-4.841, 7.215, 18.164], [-8.047, 8.062, 18.167], [0.791, 0.877, 18.157], [-3.64, 4.46, 18.254], [-0.412, 3.685, 18.233], [-6.85, 5.198, 18.28], [-6.032, 10.028, 18.259], [2.795, 2.852, 18.242], [-5.121, 5.567, 19.418], [-1.895, 4.8, 19.389], [-8.3, 6.382, 19.382], [-7.485, 11.207, 19.372], [1.321, 4.012, 19.37], [-0.154, 5.137, 20.54], [3.051, 4.362, 20.516], [-3.382, 5.925, 20.572], [-6.586, 6.739, 20.549], [-9.766, 7.54, 20.535], [-5.366, 3.905, 20.666], [-2.154, 3.152, 20.67], [-4.569, 8.73, 20.64], [-7.788, 9.568, 20.666], [1.051, 2.373, 20.675], [-3.872, 2.778, 21.813], [-0.677, 1.998, 21.806], [-3.082, 7.572, 21.839], [-6.324, 8.423, 21.783], [-9.508, 9.186, 21.817], [-1.581, 6.382, 22.939], [-2.423, 1.542, 22.88], [-4.871, 7.303, 22.932], [-8.046, 8.031, 22.944], [0.743, 0.744, 22.874], [-3.646, 4.441, 23.08], [-0.444, 3.641, 23.114], [-6.83, 5.244, 23.068], [-6.077, 10.071, 23.05], [2.754, 2.819, 23.098], [-5.118, 5.702, 24.213], [-1.934, 4.731, 24.262], [-8.371, 6.37, 24.223], [-7.548, 11.154, 24.293], [1.287, 3.984, 24.269]]}}], "notes_on_the_results": {"notes": ["in cells 1 and 2 the two interfaces together are rich in the semiconductor's anions, as the search could choose among a face's endings and add atoms; a real contact with fewer to draw on could have another barrier", "in 2 of its 4 cells the two crystals have mixed, so the interface isn't abrupt: the barrier there is that of the mixed layer found, and not of the contact's own crystal and face, and the interface energy includes the heat of that reaction, as far as this thin cell and short search let it go", "the search could add or remove atoms at the chemical potentials given, as if from a reservoir, and the interface energy includes what that gained; had the two crystals been their only source, with pure elements left over, the same cells would give 1.18 J/m², or less if those elements reacted in turn"]}, "run_times": ["structure search with the learned potential PET-MAD, 8 runs (132 to 212 atoms): 452 to 1,043 s each on 16 vCPUs (AMD EPYC, Intel Xeon).", "r²SCAN relaxation in our DFT code, 4 runs (150 to 204 atoms): 149 to 688 s each on 16 vCPUs (AMD EPYC, Intel Xeon).", "r²SCAN single point in our DFT code (204 atoms): 457 s on 60 vCPUs (AMD EPYC).", "r²SCAN single point in our DFT code, 2 runs (150 to 178 atoms): 198 to 450 s each on 16 vCPUs (AMD EPYC, Intel Xeon).", "r²SCAN single point in our DFT code (195 atoms): 236 s on 60 vCPUs (AMD EPYC)."]}